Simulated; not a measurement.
{"formula": "NaHg2GaF8", "space_group": "P2/m", "property": "Bader charges", "method": {"name": "r²SCAN, with Bader's analysis of the density", "program": "our DFT code", "known_error": "In our tests on over 100 crystals, our DFT code's and VASP's mean charges of an element differed by 0.01 e in the median, and by about 0.3 e at most, in perchlorates, where our DFT code's match a calculation with all the electrons."}, "notes": ["A Bader charge is not an oxidation state: in a salt it's usually smaller, and in an alloy it also counts how the atoms share the space.", "Our own script averages the atoms' charges, and gives any maximum of the density on a bond between two like atoms of a non-metal or metalloid to those atoms.", "The values leave out spin–orbit coupling.", "The remaining notes are on the crystal's structure and ground state.", "The gap of a halide in r²SCAN is typically 25 to 35% too narrow, by our tests.", "With spin–orbit coupling a gap in r²SCAN is usually too narrow, so it needn't be nearer the real one than the gap without."], "structure": {"cell": {"a": 4.994, "b": 6.937, "c": 5.034, "beta": 90.47}, "sites": [["Na", "1a", 0, 0, 0], ["Hg", "2l", 0.5, 0.2533, 0.5], ["Ga", "1b", 0, 0.5, 0], ["F", "2m", 0.2784, 0, 0.3299], ["F", "2n", 0.2492, 0.5, 0.2963], ["F", "4o", 0.1974, 0.2992, 0.8417]], "relaxed_in": "r²SCAN", "starting_structure": "a calculated one from the Alexandria database"}, "values": {"mean_charges_e": {"Na": 0.91, "Hg": 1.37, "Ga": 2.2, "F": -0.73}, "mean_basin_volumes_Å3": {"Na": 8.8, "Hg": 18.5, "Ga": 6.6, "F": 15.2}}, "ground_state": {"method": "r²SCAN", "program": "our DFT code", "energy_above_hull_meV_per_atom": 42, "magnetic_order": "none"}, "run_times": {"this_property": ["Our DFT code, r²SCAN single point with Bader charges (12 atoms, 216 k-points): 35 s on 4 vCPUs (Intel Xeon)."]}}